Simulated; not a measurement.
{"subject": "Diffusion of one Nb adatom on Nb(100)", "series": ["Adatoms on Nb(100), in which the adatom changes", "Nb adatoms on metals' bcc (100) faces, in which the substrate's metal changes", "Metals' own adatoms on metals' bcc (100) faces, in which the metal changes"], "substrate": "The cell has Nb₉₆ and one adatom, in 13.17 × 13.17 Å at 90°, and is 23.7 Å high. It was cut from the bcc crystal (a = 3.294 Å in r²SCAN+rVV10), and its lowest 32 atoms are held. The clean slab was relaxed in each semilocal method, also from one random shake, which found nothing lower by over 0.02 eV. No other reconstruction was tried, whatever the real face does.", "method": {"r²SCAN+rVV10": "Plane-wave PAW in the DFT code, with a cutoff of 450 eV (the middle of a smooth one), 3 × 3 k-points centred on Γ, Gaussian smearing of 0.15 eV extrapolated to zero, and a dipole correction. Spin is collinear, with a free moment. Each site and saddle is converged to 0.03 eV/Å on DFT's own forces, and each saddle's DFT curvature along its path is negative or nearly zero, unless a doubt says otherwise. Forces had an SCF tolerance of 1e-6 eV an atom, which is looser than the default. Each energy had the default, and the program's search for lower electronic states.", "PBEsol": "Converged in the same way at its own lattice constant (-0.7%), with a cutoff of 420 eV. Its points began at r²SCAN+rVV10's, and it had no search of its own for other sites or paths.", "RPBE": "Converged in the same way at its own lattice constant (+1.1%), with a cutoff of 420 eV. Its points began at r²SCAN+rVV10's, and it had no search of its own for other sites or paths.", "search": "The learned potential PET-MAD-S v1.6.0 and then PET-OMAD-S v1.0.0, corrected to this case's 17 r²SCAN+rVV10 points, proposed the structures. From 5 unlike places it found 2 sites and traced 2 paths between sites, and 2 exchanges with one surface atom, of which DFT followed the lowest if it came within about 0.6 eV of the hops. Every energy here is DFT's, but which sites a saddle joins, and the stability of each point in other directions, rest on that corrected potential.", "left_out": "The energies have no zero-point or thermal part, and no spin–orbit coupling. The cell is neutral, and the surface has no defects but those named."}, "known_errors": ["Against 87 measured barriers on flat faces, mostly of metals, r²SCAN+rVV10's median error is 26% (0.08 eV), more often too high than too low, which misses our mark of 20%. Between cases that share an adatom or a substrate and differ by over 0.1 eV, it has the right order in 169 of 186 pairs, with a mean error of 47% of the mean difference. The measurements have errors too, and those of different laboratories sometimes differ severalfold. On the 67 that all three have, the median errors are 25% in r²SCAN+rVV10, 26% in PBEsol and 19% in RPBE.", "Against 26 measured adsorption energies of metal atoms, nearly all on metals, r²SCAN+rVV10's median error is 26% (0.53 eV; always guessing the measured median gives 15%), and it binds too strongly in 21. That misses our mark of 10%.", "A harder search from other starts, begun on another potential, was made for 24 random cases of this sort. It changed none of 31 barriers by over 0.03 eV, and 2 more had a value in only one of the searches. Rearranged structures are only met by chance, and it met one over 0.1 eV below the usual search's lowest in 1 of those cases. In one its lowest site was 1.6 eV (20%) higher.", "In 15 random cases on flat metals, two more layers with a finer k-mesh and more vacuum changed barriers by a mean of 0.01 eV (2% of their mean size) and at most 0.03 eV, and adsorption energies by a mean of 0.04 eV (1% or less of their mean size) and at most 0.14 eV. In 1 case the larger cell gave no barrier. In one more the two cells' lowest sites were unlike structures, 2.8 eV apart.", "In 11 random cases on flat metals, a wider cell changed barriers by a mean of 0.01 eV (3% of their mean size) and at most 0.07 eV, and adsorption energies by a mean of 0.04 eV (1% of their mean size) and at most 0.11 eV. In one more the two cells' lowest sites were unlike structures, 1.1 eV apart."], "meanings": "An adsorption energy is from the clean slab and the free atom, and is negative where the atom binds. A barrier for hopping is the highest saddle on the lowest route that was found from the adatom's lowest site to a copy of it, less that site's energy. A structure counts as rearranged, and not as a site, if an atom of the slab has left its place, or if the adatom lies over 2 Å below where it would touch the slab from above (by covalent radii).", "energies_eV": {"barrier for hopping, in the easiest direction": {"r²SCAN+rVV10": 0.827, "PBEsol": 0.876, "RPBE": 0.847}, "adsorption energy": {"r²SCAN+rVV10": -6.331, "PBEsol": -7.407, "RPBE": -6.093}}, "agreement_between_methods": ["The barrier for hopping spans 0.049 eV among these 3 methods, or 6% of their mean size.", "The adsorption energy spans 1.314 eV among these 3 methods, or 20% of their mean size.", "They agree on the sign of each energy that more than one of them gives."], "rates_per_second": {"about": "At 25, 100, 250 and 400 °C, for crossing one copy of that saddle from the site that its barrier counts from, by transition-state theory with no tunnelling or recrossing. Every method takes r²SCAN+rVV10's prefactors, which treat the adatom alone, on a held slab, as a quantum harmonic oscillator. The prefactors haven't been checked against measurements, and an error of 0.1 eV in a barrier changes a rate 49-fold at 25 °C and 5.6-fold at 400 °C.", "hopping, in the easiest direction": {"prefactor": "4.1e12, 4.1e12, 4.1e12, 4.1e12 (from vibrations of 3.6, 3.6 and 5.8 THz at the site, and 4.0 and 4.8 THz across the saddle)", "r²SCAN+rVV10": "4.3e-2, 2.8e1, 4.4e4, 2.6e6", "PBEsol": "6.4e-3, 6.0e0, 1.5e4, 1.1e6", "RPBE": "2.0e-2, 1.5e1, 2.8e4, 1.9e6", "fastest_over_slowest": "6.7, 4.6, 3, 2.3"}}, "routes_in_r²SCAN+rVV10": {"barrier for hopping, in the easiest direction": "Routes of this height span the whole plane. On the corrected potential one of them has 2 moves, of 1.7 and 1.7 Å, and advances by (-3.3, 0.0) Å."}, "sites_and_saddles_in_r²SCAN+rVV10": {"lowest site": {"place": "a fourfold hollow", "nearest_neighbours_A": "4 Nb at 2.60, 1 Nb at 3.09", "height_over_the_clean_slab's_outermost_atom_A": 1.55, "most_displaced_atom_of_the_slab": "Nb, by 0.20 Å", "adatom's_Bader_charge_e": -0.33, "adatom's_Hirshfeld_moment_muB": 0.0, "change_in_the_work_function_eV": 0.0, "atoms_around_the_adatom_A": "Nb 0.00 0.00 0.00; Nb -1.56 -1.56 -1.39; Nb -1.56 1.56 -1.39; Nb 1.56 1.56 -1.39; Nb 1.56 -1.56 -1.39; Nb 0.00 0.00 -3.09"}, "saddle of the hop": {"energy_over_the_lowest_site_eV": 0.827, "place": "0.6 Å from a fourfold hollow", "nearest_neighbours_A": "2 Nb at 2.52, 2 Nb at 2.79, 1 Nb at 2.91", "height_over_the_clean_slab's_outermost_atom_A": 1.33, "most_displaced_atom_of_the_slab": "Nb, by 0.41 Å", "adatom's_Bader_charge_e": -0.32, "adatom's_Hirshfeld_moment_muB": 0.0, "change_in_the_work_function_eV": 0.03, "adatom's_rough_share_of_the_motion_along_the_path": 0.52, "atoms_around_the_adatom_A": "Nb 0.00 0.00 0.00; Nb -1.00 2.00 -1.14; Nb -1.01 -2.00 -1.15; Nb 1.99 -1.55 -1.19; Nb 1.99 1.55 -1.19; Nb 0.51 0.00 -2.86; Nb -2.67 0.00 -2.66"}, "other site 1": {"energy_over_the_lowest_site_eV": 0.653, "place": "a bridge", "nearest_neighbours_A": "2 Nb at 2.35", "height_over_the_clean_slab's_outermost_atom_A": 1.21, "most_displaced_atom_of_the_slab": "Nb, by 0.58 Å", "adatom's_Bader_charge_e": -0.2, "adatom's_Hirshfeld_moment_muB": 0.0, "change_in_the_work_function_eV": 0.12, "atoms_around_the_adatom_A": "Nb 0.00 0.00 0.00; Nb -2.16 0.00 -0.94; Nb 2.16 0.00 -0.94; Nb 0.00 1.57 -2.55; Nb 0.00 -1.57 -2.55; Nb -1.61 3.10 -1.14; Nb 1.61 3.10 -1.14; Nb 1.61 -3.10 -1.14; Nb -1.61 -3.10 -1.14"}}, "clean_surface": {"work_function_eV": {"r²SCAN+rVV10": 3.64, "PBEsol": 3.66, "RPBE": 3.39}, "top_layer's_d_band_centre_from_the_Fermi_level_eV": {"r²SCAN+rVV10": {"Nb": 0.66}}}, "free_atom": {"moment_muB": {"r²SCAN+rVV10": 5.0, "PBEsol": 5.0, "RPBE": 5.0}, "has_fractional_occupations_in": ["PBEsol"]}, "run_times": ["r²SCAN+rVV10 relaxation of a bulk metal in the DFT code (1 atoms): 10 s on 8 vCPUs (AMD EPYC).", "r²SCAN+rVV10 relaxation of a clean slab (96 atoms): 1,505 s on 16 vCPUs (AMD EPYC).", "search for sites and paths on the learned potential PET-MAD-S v1.6.0 (97 atoms): 192 s on 8 vCPUs (Intel Xeon).", "r²SCAN+rVV10 single points that steer the search in the DFT code, 4 runs (97 atoms): 324 to 2,370 s each on 16 vCPUs (AMD EPYC, Intel Xeon).", "search for sites and paths on the learned potential PET-OMAD-S v1.0.0, corrected to the DFT points so far, 3 runs (97 atoms): 147 to 289 s each on 8 vCPUs (AMD EPYC).", "r²SCAN+rVV10 points that settle a minimum, and its search for lower states, in the DFT code, 2 runs (97 atoms): 2,055 to 6,053 s each on 16 vCPUs (AMD EPYC, Intel Xeon).", "r²SCAN+rVV10 points that settle a saddle, and its search for lower states, in the DFT code (97 atoms): 6,652 s on 16 vCPUs (Intel Xeon).", "r²SCAN+rVV10 single point of a clean slab, with the search for lower states, in the DFT code (96 atoms): 2,869 s on 16 vCPUs (Intel Xeon).", "r²SCAN+rVV10 states of a free atom in the DFT code (1 atoms): 89 s on 8 vCPUs (AMD EPYC).", "r²SCAN+rVV10 single points for the adatom's vibrations in the DFT code, 2 runs (97 atoms): 569 to 612 s each on 16 vCPUs (Intel Xeon 6975P-C).", "PBEsol relaxation of a bulk metal in the DFT code (1 atoms): 8 s on 8 vCPUs (AMD EPYC).", "PBEsol relaxation of a clean slab, 2 runs (96 atoms): 76 to 498 s each on 16 vCPUs (Intel Xeon).", "PBEsol single point of a clean slab, with the search for lower states, in the DFT code (96 atoms): 527 s on 16 vCPUs (Intel Xeon).", "PBEsol states of a free atom in the DFT code (1 atoms): 28 s on 8 vCPUs (AMD EPYC).", "PBEsol points that settle a minimum, and its search for lower states, in the DFT code (97 atoms): 565 s on 16 vCPUs (Intel Xeon).", "PBEsol points that settle a saddle, and its search for lower states, in the DFT code (97 atoms): 1,589 s on 16 vCPUs (Intel Xeon).", "RPBE relaxation of a bulk metal in the DFT code (1 atoms): 8 s on 8 vCPUs (AMD EPYC).", "RPBE relaxation of a clean slab, 2 runs (96 atoms): 34 to 669 s each on 16 vCPUs (AMD EPYC).", "RPBE single point of a clean slab, with the search for lower states, in the DFT code (96 atoms): 440 s on 16 vCPUs (AMD EPYC).", "RPBE states of a free atom in the DFT code (1 atoms): 17 s on 8 vCPUs (AMD EPYC).", "RPBE points that settle a minimum, and its search for lower states, in the DFT code (97 atoms): 965 s on 16 vCPUs (Intel Xeon).", "RPBE points that settle a saddle, and its search for lower states, in the DFT code (97 atoms): 923 s on 16 vCPUs (AMD EPYC)."]}